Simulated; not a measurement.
{"formula": "NaYSn2Br8", "space_group": "P2/m", "property": "Mössbauer parameters", "of": {"nucleus": "119Sn"}, "method": {"name": "r²SCAN+rVV10", "program": "our DFT code", "known_error": "In our tests its isomer shifts missed 27 measured ones by 0.12 mm/s on average, and its splittings were typically a quarter off, and too large for tin(II)."}, "notes": ["The parameters are for atoms at rest. Velocities are for the γ ray of 23.87 keV. The splitting has the sign of eQVzz, for the excited level's tabulated quadrupole moment Q of −132 mb (Stone, IAEA, INDC(NDS)-0833, 2021).", "The isomer shift is against CaSnO₃ or SnO₂, from the density at the nucleus by a straight line that is fitted to the measured shifts of 27 sites. How well it ranks similar crystals hasn't been tested.", "Spin–orbit coupling is left out, which can move the gradients at and beside Sn. In our tests it moved some heavy elements' by next to nothing, and Bi's in Bi₂Se₃ by over half.", "Where the asymmetry is near 1, the signs and Vzz's axis say little.", "The remaining notes are on the crystal's structure and ground state.", "The gap of a halide in r²SCAN+rVV10 is typically 25 to 35% too narrow, by our tests."], "values": {"sites": {"Sn": {"isomer_shift_mm_per_s": 4.2, "quadrupole_splitting_mm_per_s": 0.31, "Vzz_1e21_V_per_m2": -3.32, "asymmetry": 0.91, "Vzz_axis": "along b"}}}, "structure": {"cell": {"a": 6.612, "b": 8.498, "c": 7.056, "beta": 91.14}, "sites": [["Na", "1a", 0, 0, 0], ["Y", "1b", 0, 0.5, 0], ["Sn", "2l", 0.5, 0.2453, 0.5], ["Br", "2m", 0.2561, 0, 0.65], ["Br", "2n", 0.2224, 0.5, 0.6689], ["Br", "4o", 0.2466, 0.2585, 0.1453]], "relaxed_in": "r²SCAN+rVV10", "starting_structure": "a calculated one from the Alexandria database"}, "ground_state": {"method": "r²SCAN+rVV10", "program": "our DFT code", "energy_above_hull_meV_per_atom": 37, "magnetic_order": "none"}, "repeats": [{"of": "a Mössbauer calculation", "report": ["Mössbauer parameters of ¹¹⁹Sn, by VASP in r²SCAN+rVV10, for the crystal at rest and without moments. Every atom is held where it was in our DFT code's calculation of the quadrupole splitting.", "Sn: quadrupole splitting +0.31 mm/s, from Vzz = −3.30 along b and η = 0.87.", "Vzz is in 10²¹ V/m², and the splitting is for Q = −132 mb.", "Spin–orbit coupling is left out, which can move the gradients at and beside Sn.", "By ABINIT in r²SCAN, with every atom held where it was in our DFT code's calculation, the isomer shift of ¹¹⁹Sn is +4.23 mm/s at Sn. ABINIT freezes the core electrons, so it has a straight-line calibration of its own, which misses 27 measured sites by 0.12 mm/s on average.", "ABINIT's shift is for our DFT code's structure, and comes from a line of its own, fitted to nearly the same measured crystals. It leaves out the dispersion correction. The number of sites follows from the structure, which the repeat holds, so it isn't checked."]}], "notes_on_the_results": {"notes": ["By Löwdin's projections, Sn's valence shell holds 1.96 s and 1.41 p electrons, of which the p orbital along the axis of Vzz holds 0.49 electrons, and the two across it 0.46 each on average. These counts move charge from anions to cations, so they compare only between sites with like neighbours, and to about 0.03 electron. In our tests an imbalance of under 0.2 electron followed the gradient poorly. In a few test crystals an s electron was worth about +3.6 mm/s of shift, and a p electron −0.4."]}, "run_times": {"this_property": ["Our DFT code, r²SCAN+rVV10 single point with electric field gradients (12 atoms, 96 k-points): 14 s on 16 vCPUs (Intel Xeon).", "Our DFT code, r²SCAN+rVV10 single point (12 atoms, 96 k-points): 5 s on 16 vCPUs (AMD EPYC).", "Together these used 5.1 vCPU-minutes."]}}